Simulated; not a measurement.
{"formula": "Ca5Ir19P12", "space_group": "P-62m", "property": "electric field gradients and quadrupole couplings", "method": {"name": "r²SCAN", "program": "dft", "known_error": "These runs use's own PAW data, which differ from the ground state's."}, "notes": ["The gradients are for atoms at rest. Vzz is the tensor's principal value of largest size. A coupling is the size of eQVzz/h, for the isotope's tabulated quadrupole moment Q (Stone, IAEA, INDC(NDS)-0833, 2021). A site's number counts its element's sites in the structure's order.", "Spin–orbit coupling is left out, which can move the gradients at and beside Ir. In our tests it moved some heavy elements' by next to nothing, and Bi's in Bi₂Se₃ by over half."], "caution": "Some of these results are doubtful; see the notes after them.", "values": {"sites": {"Ca1": {"Vzz_1e21_V_per_m2": 0.29, "asymmetry": 0.0, "isotope": "43Ca", "quadrupole_coupling_size_MHz": 0.286, "highest_NQR_line_MHz": 0.061}, "Ca2": {"Vzz_1e21_V_per_m2": -0.15, "asymmetry": 0.28, "isotope": "43Ca", "quadrupole_coupling_size_MHz": 0.145, "highest_NQR_line_MHz": 0.031}, "Ir1": {"Vzz_1e21_V_per_m2": 63.9, "asymmetry": 0.0, "Vzz_axis": "along c", "isotope": "191Ir", "quadrupole_coupling_size_MHz": 1261, "highest_NQR_line_MHz": 630}, "Ir2": {"Vzz_1e21_V_per_m2": 9.99, "asymmetry": 0.96, "Vzz_axis": "at right angles to c", "isotope": "191Ir", "quadrupole_coupling_size_MHz": 197, "highest_NQR_line_MHz": 113}, "Ir3": {"Vzz_1e21_V_per_m2": -6.38, "asymmetry": 0.47, "Vzz_axis": "at right angles to c", "isotope": "191Ir", "quadrupole_coupling_size_MHz": 126, "highest_NQR_line_MHz": 65.2}, "Ir4": {"Vzz_1e21_V_per_m2": 4.36, "asymmetry": 0.43, "Vzz_axis": "along c", "isotope": "191Ir", "quadrupole_coupling_size_MHz": 86.1, "highest_NQR_line_MHz": 44.3}, "Ir5": {"Vzz_1e21_V_per_m2": 7.27, "asymmetry": 0.9, "Vzz_axis": "along c", "isotope": "191Ir", "quadrupole_coupling_size_MHz": 143, "highest_NQR_line_MHz": 80.8}, "P1": {"Vzz_1e21_V_per_m2": -3.36, "asymmetry": 0.75}, "P2": {"Vzz_1e21_V_per_m2": -4.56, "asymmetry": 0.05}, "P3": {"Vzz_1e21_V_per_m2": 3.38, "asymmetry": 0.86}}}, "structure": {"cell": {"a": 12.587, "c": 3.968}, "sites": [["Ca", "2c", "1/3", "2/3", 0], ["Ca", "3g", 0.1823, 0, 0.5], ["Ir", "1a", 0, 0, 0], ["Ir", "3f", 0.5383, 0, 0], ["Ir", "3g", 0.7132, 0, 0.5], ["Ir", "6j", 0.1808, 0.8024, 0], ["Ir", "6k", 0.1306, 0.4924, 0.5], ["P", "3f", 0.358, 0, 0], ["P", "3f", 0.8196, 0, 0], ["P", "6k", 0.1734, 0.6892, 0.5]], "relaxed_in": "r²SCAN", "starting_structure": "a measured one from the Crystallography Open Database"}, "ground_state": {"method": "r²SCAN", "program": "dft", "energy_above_hull_meV_per_atom": 0, "magnetic_order": "none"}, "notes_on_the_results": {"notes": ["By Löwdin's projections in the DFT code, Ir1's d orbitals hold 8.24 electrons, and dxy + dx²−y² − (dxz + dyz)/2 − dz² is −0.28, with z along the axis of Vzz; Ir2's d orbitals hold 8.09 electrons, and dxy + dx²−y² − (dxz + dyz)/2 − dz² is −0.04, with z along the axis of Vzz; Ir5's d orbitals hold 8.08 electrons, and dxy + dx²−y² − (dxz + dyz)/2 − dz² is −0.06, with z along the axis of Vzz. These counts move charge from anions to cations, so they compare only between sites with like neighbours, and to about 0.03 electron. A positive imbalance makes Vzz more positive, but uneven p orbitals, which aren't counted, often outweigh it.", "The gradient at Ir1, Ir2, Ir3, Ir4 and Ir5 is less sure than the known error says.", "At Ca1, Ca2, P1, P2 and P3, a coarser mesh of k-points may change the gradient by up to a quarter, or by 0.04 × 10²¹ V/m² where it is small.", "Where the asymmetry is near 1, Vzz's sign and axis say little."]}, "run_times": {"this_property": ["r²SCAN single point with electric field gradients (36 atoms, 208 k-points): 5.3 min on 4 vCPUs (Intel Xeon).", "r²SCAN single point with electric field gradients on a coarser k-mesh as a check (36 atoms, 176 k-points): 2.4 min on 4 vCPUs (Intel Xeon).", "r²SCAN single point (36 atoms, 208 k-points): 65 s on 16 vCPUs (AMD EPYC).", "Together these used 48 vCPU-minutes."]}}